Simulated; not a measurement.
{"formula": "MgNiSi2", "space_group": "P2_1/m", "property": "optical response and colour of a metal", "method": {"name": "r²SCAN", "program": "dft", "known_error": "In our tests on 21 metals, its reflectance near 633 nm missed the measured one by 4 percentage points in the median, but by 19 to 28 in copper, TiN and AuAl₂, and in an earlier test by 38 in VN."}, "notes": ["The spectrum is that of independent particles, without local fields or spin–orbit coupling. The free electrons' damping isn't calculated, but taken as 0.1 eV. The transitions between bands are smeared by 0.1 eV, and their lifetimes, which would smooth peaks and dips, are left out.", "A reflectance is a flat surface's at normal incidence, and the colour is that of its mirror reflection in daylight. They and ε are means over polarisations. The film is free-standing and has that mean ε, and the sunlight is AM1.5G. The sphere is far smaller than the wavelength, and a value for a range is a mean over photon energy. The dip is the lowest clear local minimum from 390 to 750 nm, and its place is only rough.", "The lowest plasmon is taken as the first energy at which ε₁ rises through zero with an ε₂ under 2, or under 5 if that zero is sharp. The strongest peak of energy loss can lie far higher. Over 8 eV ε₁ often grazes zero, so the plasmon can be many eV wide, and another zero could have counted. Its energy hasn't been tested against measurement."], "structure": {"cell": {"a": 3.695, "b": 3.645, "c": 8.851, "beta": 98.38}, "sites": [["Mg", "2e", 0.1423, 0.25, 0.2223], ["Ni", "2e", 0.3086, 0.25, 0.6645], ["Si", "2e", 0.4212, 0.25, 0.9217], ["Si", "2e", 0.7498, 0.25, 0.4999]], "relaxed_in": "r²SCAN", "starting_structure": "a calculated one from the Alexandria database"}, "values": {"unscreened_plasma_energy_of_free_electrons_eV": 5.44, "least_unscreened_plasma_energy_over_polarisations_eV": 3.03, "polarisation_of_plasmon_and_onset": "in the direction in which the crystal conducts best", "lowest_plasmon_eV": 18.01, "interband_onset_eV": null, "reflectance_percent": {"450 nm": 50, "550 nm": 46, "633 nm": 43, "650 nm": 44}, "permittivity_at_633_nm": {"ε1": 6.3, "ε2": 15}, "dip_in_reflectance": {"wavelength_nm": 610, "reflectance_percent": 43}, "interband_ε2": {"0.5 eV": 25, "0.75 eV": 16, "1 eV": 16, "1.25 eV": 11, "1.5 eV": 11, "2 eV": 14, "3 eV": 19, "5 eV": 9.5}, "colour_CIELAB": {"L*": 73, "a*": -1, "b*": -4, "C*": 5}, "sunlight_absorbed_by_an_opaque_piece_percent": 44, "daylight_through_a_10_nm_film_percent": 26, "width_of_hyperbolic_range_eV": 0.18, "absorption_of_a_small_sphere_in_water_um2_per_um3": {"400 to 700 nm": 13, "700 to 1350 nm": 7.6}, "mean_interband_ε2_from_800_to_2500_nm": 15}, "ground_state": {"method": "r²SCAN", "program": "dft", "energy_above_hull_meV_per_atom": 35, "magnetic_order": "none"}, "notes_on_the_results": {"notes": ["The free electrons' plasma energy is 5.44 eV (6.4 at 4° from a, 6.2 along b and 3.0 nearly perpendicular to the ab plane). The plasmon is given for light polarised in the direction in which the crystal conducts best. That polarisation's ε₁ first rises through zero at 1.91 eV, but with an ε₂ of 10 that is too damped to count as a plasmon. The lowest zero that is sharp, or has little loss, is the plasmon at 18.01 eV.", "Up to 8 eV, the mean ε₂ of the transitions between bands has a local peak of 20 at 2.8 eV. For light polarised in the direction in which the crystal conducts best, the ε₂ of the transitions between bands is already over 1 at 0.3 eV, the lowest energy that is looked at, so no onset is given. A clear window, in which it stays under 1 just above the plasmon, is looked for only where the plasmon lies under 5 eV.", "At 633 nm, by axis, ε is 0.53 + 10i along a, 5.8 + 11i along b and 13 + 23i perpendicular to the ab plane. Depending on the polarisation, the reflectance runs from 38 to 51%, a contrast of 13 points.", "Between 0.5 and 5 eV, a small sphere of it in water absorbs with its most prominent peak at 1.58 eV, where its cross-section for each volume is 14 μm² per μm³ and ε is −2.6 + 7.9i for the polarisation that absorbs most. By 5 eV that cross-section has risen further, to 53. The sphere's plasmon needs ε₁ near −3.5 and a small ε₂.", "From 1.26 eV to 1.44 eV the crystal is hyperbolic: ε₁ is negative for one polarisation and positive for another, and in both larger in size than ε₂. The loss matters least at 1.39 eV, where ε is −11 + 8.7i along b and 20 + 17i perpendicular to the ab plane. Its lower end is set by the positive ε₁, and just beyond it ε is 17 + 17i perpendicular to the ab plane. Its upper end is set by the negative ε₁, and just beyond it ε is −7.7 + 8.0i along b."]}, "run_times": {"this_property": ["r²SCAN single point with independent-particle optics (8 atoms, 480 k-points, 47 empty bands): 41 min on 4 vCPUs (AMD EPYC)."]}}